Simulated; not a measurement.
{"formula": "NiPt4Cu", "space_group": "P4/mmm", "property": "relaxed structure and formation energy", "method": {"name": "r²SCAN", "program": "our DFT code", "known_error": "On magnetic metals in our tests, it missed measured formation enthalpies by 0.08 eV per atom and volumes by 2% on average. Its competing phases and elements may have used any of our builds. Put on one zero, their energies agreed within 0.13 meV per atom in nine of ten, but about one magnetic run in fifty ended in another state."}, "notes": ["A learned potential took the relaxation's first steps, and DFT finished it. No distortion of lower symmetry was looked for, except any that an order of spins or orbitals brings, so the crystal may be unstable against one.", "The values with spin–orbit coupling rest on a further run, with no atom moved and the spins started along c. All the others leave it out. In our tests on six compounds, our DFT code and VASP differed by 0.01 eV per atom on average in the coupling's effect on the formation energy.", "The hull is built from a list of measured and predicted phases of these elements, in the same method. Most of those were relaxed by a learned potential and then loosely by DFT, which in a few left the potential's cell as it was.", "In our tests the cohesive energies of 22 transition metals missed by 0.4 eV per atom on average, and a compound carries its elements' errors in proportion.", "The states at the Fermi level are averaged over about 0.1 eV.", "A label such as Pt1 counts that element's sites, in the structure's order.", "The formation energy is relative to ferromagnetic fcc Ni, fcc Pt and fcc Cu.", "Our list of phases has no other structure of this formula, so none was compared.", "r²SCAN can give a metal moments that are too large, or that the real one lacks, and can choose the wrong order."], "structure": {"cell": {"a": 2.741, "c": 11.15}, "sites": [["Ni", "1a", 0, 0, 0], ["Pt", "2g", 0, 0, 0.3392], ["Pt", "2h", 0.5, 0.5, 0.1551], ["Cu", "1d", 0.5, 0.5, 0.5]], "relaxed_in": "r²SCAN", "before_relaxation": {"source": "a calculated one from the Alexandria database", "space_group": "P4/mmm", "cell": {"a": 2.755, "c": 11.347}, "sites": [["Ni", "1a", 0, 0, 0], ["Pt", "2g", 0, 0, 0.3382], ["Pt", "2h", 0.5, 0.5, 0.1555], ["Cu", "1d", 0.5, 0.5, 0.5]]}}, "values": {"formation_energy_eV_per_atom": -0.124, "energy_above_hull_meV_per_atom": 16, "cohesive_energy_eV_per_atom": 5.34, "band_gap_eV": 0.0, "states_at_fermi_level_per_eV_per_atom": 0.67, "unenhanced_sommerfeld_coefficient_mJ_per_K2_per_mol_of_atoms": 1.57, "density_g_per_cm3": 17.89, "volume_Å3_per_atom": 13.96, "magnetic_order": "ferromagnetic", "kind_of_order_is_decided_in_this_method": true, "net_moment_μB_per_formula_unit": 1.92, "formation_energy_with_spin_orbit_eV_per_atom": -0.112, "band_gap_with_spin_orbit_eV": 0.0, "states_at_fermi_level_with_spin_orbit_per_eV_per_atom": 0.75, "dimensions_of_bonding": 3, "is_polar": false, "nearest_neighbours_Å": {"Ni–Pt": 2.6, "Pt–Cu": 2.64}, "neighbours": {"Ni": "8 Pt at 2.60 Å and 4 Ni at 2.74 Å [cuboctahedron]", "Pt1": "4 Cu at 2.64 Å and 8 Pt (4 at 2.74 and 4 at 2.82 Å) [cuboctahedron]", "Pt2": "4 Ni at 2.60 Å and 8 Pt (4 at 2.74 and 4 at 2.82 Å) [cuboctahedron]", "Cu": "8 Pt at 2.64 Å and 4 Cu at 2.74 Å [cuboctahedron]"}, "lowest_mixture_of_other_formulas": [{"formula": "NiPt2", "space_group": "I4/mmm", "share_of_atoms": 0.5, "formation_energy_eV_per_atom": -0.125, "structure_is_from": "Alexandria"}, {"formula": "Pt3Cu", "space_group": "Cmmm", "share_of_atoms": 0.333, "formation_energy_eV_per_atom": -0.141, "structure_is_from": "Alexandria"}, {"formula": "PtCu", "space_group": "R-3m", "share_of_atoms": 0.167, "formation_energy_eV_per_atom": -0.184, "structure_is_from": "the Materials Project"}], "energy_above_that_mixture_meV_per_atom": 16}, "run_times": {"relaxation_and_ground_state": ["The learned potential PET-OMat, first guess at the structure, which DFT may not use (6 atoms): 6 s on 4 vCPUs (AMD EPYC).", "Our DFT code, r²SCAN single point, 9 runs: from 9 s (6 atoms, 512 k-points, light settings) to 34 s (12 atoms, 256 k-points, spin-polarised, light settings) on 4 vCPUs (AMD EPYC), summing to 3.0 min.", "Our DFT code, r²SCAN single point, 6 runs (spin-polarised): from 15 s (12 atoms, 256 k-points, light settings) to 32 s (24 atoms, 128 k-points, light settings) on 16 vCPUs (AMD EPYC), summing to 2.4 min.", "Our DFT code, r²SCAN relaxation, 4 runs (spin-polarised): from 11 s (6 atoms, 484 k-points, 6 steps) to 32 s (12 atoms, 648 k-points, 4 steps) on 16 vCPUs (AMD EPYC), summing to 72 s.", "Our DFT code, r²SCAN single point with band energies (6 atoms, 1,296 k-points, bands at 241 k-points, spin-polarised): 17 s on 16 vCPUs (AMD EPYC).", "Our DFT code, r²SCAN single point with density of states (6 atoms, 363 k-points, 2,904-point k-mesh for the density of states, spin-polarised): 10 s on 16 vCPUs (AMD EPYC).", "Our DFT code, r²SCAN+SOC single point with density of states (6 atoms, 363 k-points, 2,904-point k-mesh for the density of states): 31 s on 16 vCPUs (AMD EPYC).", "Together these used 85 vCPU-minutes."]}}